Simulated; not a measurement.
{"material": "amorphous SiO₂/largely crystalline HfO₂ with an oxide layer of 50% Hg and 50% Mo", "family": "dipole layers between amorphous silica and largely crystalline hafnia", "design": {"dopant": "Mo", "codopant": "Hg", "share": 50}, "added_cations_1e14_per_cm2": {"Hg": 3.63, "Mo": 3.63}, "method": "Learned potentials made this structure. NEP89 quenched the two films, and PET-MAD relaxed them, and then, with every mass set to 25 u, melted the middle of the stack at 5000 K, held it at 3200 K for 4.5 ps, cooled it to 1400 K in 9 ps and then to 100 K, and relaxed it. r²SCAN at 500 eV (PAW, Γ point, dipole correction) then relaxed it for up to 12 steps, towards 0.12 eV/Å. Atoms tagged 0 stayed where the potentials put them, and those tagged 2 moved as one body. The undoped stacks' and crystalline oxides' values were calculated beforehand in the DFT code, with the same PAW files. A threshold shift is the vacuum step of a blank, which is the same stack with a layer of HfO₂, less this stack's.", "check_against_measurements": "This method missed its check: for six elements, differences between mean shifts were 0.32 V off, where 0.25 was allowed and predicting no change gives 0.44. That supports a large change's direction, and not its size. The other quantities are unchecked. No measured shift was compared for Hg. No measured shift was compared for Mo.", "limits": "There is no silicon channel, gate metal or fixed charge, and the layer was put at the interface by hand. The potentials have no explicit long-range electrostatics. PET-MAD's energies favour large dipoles more than r²SCAN's do, so it probably exaggerates differences between layers. The slab's free faces can set its gap. The melt's height is fixed by an assumed volume for each oxide, which the added thickness mostly repeats.", "note": "This is one small glass. Its step scatters from glass to glass by 0.6 to 1.2 V, depending on the layer, so only the mean of many is a prediction. A state's shares are as the DFT code divides it among the atoms, and another division would give other shares.", "zero_of_the_shifts": "The blank only adds HfO₂ to HfO₂, which should shift nothing, yet its vacuum step lies 0.26 ± 0.05 V from that of the stack with no layer, for an unknown cause. So the zero of these shifts is unsure by about that much, and those from the blank were mostly more negative than the measured ones.", "threshold_shift_of_all_cells_V": {"mean": -0.669, "standard_error": 0.073, "cells": 98, "mean_from_the_stack_with_no_layer": -0.416}, "r2SCAN": {"vacuum_step_hafnia_less_silica_eV": 0.364, "slab_gap_eV": 0.323, "highest_filled_state_shares": {"O": 0.95, "Si": 0.0, "Hf": 0.04, "Hg": 0.0, "Mo": 0.0}, "lowest_empty_state_shares": {"O": 0.41, "Si": 0.02, "Hf": 0.0, "Hg": 0.53, "Mo": 0.05}, "threshold_shift_V": -1.888, "largest_force_left_eV_per_angstrom": 1.064, "dopants": {"Hg": {"effective_coordination_number": 2.63, "oxygen_bond_angstrom": 2.126, "share_of_its_oxygens_on_Si": 0.3, "share_of_its_oxygens_on_Hf": 0.4}, "Mo": {"effective_coordination_number": 3.79, "oxygen_bond_angstrom": 1.772, "share_of_its_oxygens_on_Si": 0.19, "share_of_its_oxygens_on_Hf": 0.31}}, "Si_O_Si_bridges": 44, "oxygens_on_one_Si": 8, "O_O_bonds": 0}, "structure_from_the_learned_potentials": {"cell_angstrom": [10.5, 10.5, 30.0], "elements": "O Si Si O O O Si O O O O Si O Si Si O Si Si O O O Si Si O O O O O O O O O Si O O O Si Si O O O Si O O O O Si O Si O Si O O O O Si O O Si Si O O Si Si O O Si O Si O O O Hf O O Hf O O Hf O O O Hf Hf Hf O O Hf O O Hf O O Hf O O O Hf O O O O O O Hf Hf O O O O O O O O O O O Hf Hf O O O O O O Hf Hf O O Hf O O Hf Hf Hf O O O O Hf O Hf Hf Hf O O O Hg O O O O Hg O Mo Hg Mo O O O O Mo Hg O O O O Mo", "tags": "110111100111101011111011101101111001010000000011000001100111110010010000122122112221122122111222111111122111211212221221112122122211222221111221111111111111111111111111", "positions_angstrom": [[1.809, 2.817, 9.626], [1.75, 7.994, 9.465], [0.545, 3.571, 8.924], [10.431, 1.818, 13.067], [10.114, 4.198, 10.136], [6.402, 5.977, 13.614], [4.399, 3.009, 13.045], [4.433, 6.752, 5.337], [5.133, 9.379, 5.833], [4.417, 1.444, 13.455], [4.86, 5.484, 9.579], [8.634, 4.827, 10.497], [8.486, 10.445, 12.902], [8.955, 9.348, 6.973], [3.777, 0.054, 14.032], [5.259, 4.156, 5.393], [9.893, 8.587, 11.216], [7.968, 8.903, 13.104], [9.079, 7.876, 12.422], [4.574, 2.074, 9.682], [8.726, 6.327, 9.807], [8.358, 6.497, 8.227], [3.52, 9.983, 11.154], [5.898, 3.546, 12.712], [3.44, 3.237, 11.734], [4.256, 7.725, 7.774], [0.43, 7.718, 10.348], [7.814, 3.924, 14.471], [6.817, 6.023, 8.15], [2.414, 0.226, 14.878], [8.687, 9.221, 10.308], [3.659, 7.1, 13.975], [5.58, 0.769, 9.493], [9.848, 2.943, 7.949], [9.446, 10.3, 8.187], [3.518, 9.623, 12.708], [4.066, 5.213, 5.771], [3.116, 2.294, 10.452], [5.896, 3.523, 7.803], [5.955, 1.586, 5.877], [10.474, 4.151, 5.66], [6.244, 3.152, 6.257], [1.408, 8.662, 8.01], [2.59, 8.597, 5.77], [10.284, 9.016, 6.048], [8.441, 7.936, 7.547], [7.065, 4.6, 13.183], [9.508, 1.168, 10.655], [6.064, 0.06, 6.491], [7.864, 3.404, 6.07], [1.165, 8.214, 6.477], [2.559, 4.74, 5.323], [1.379, 4.453, 7.826], [7.206, 0.882, 9.6], [2.662, 0.835, 10.945], [1.242, 4.994, 6.274], [0.971, 6.608, 6.306], [2.455, 6.546, 9.281], [9.826, 0.631, 12.199], [8.691, 0.202, 9.624], [5.022, 10.189, 10.558], [7.301, 4.132, 9.834], [9.262, 3.897, 6.735], [3.867, 6.323, 8.564], [2.811, 8.853, 10.277], [5.434, 0.229, 7.991], [4.122, 8.143, 6.176], [0.258, 9.804, 11.892], [6.134, 4.733, 8.864], [9.126, 5.378, 7.377], [7.634, 10.082, 6.334], [3.843, 5.244, 7.37], [3.901, 2.481, 19.369], [5.669, 7.75, 22.86], [5.668, 10.473, 22.667], [0.438, 2.132, 18.943], [9.168, 7.749, 22.859], [7.42, 5.263, 24.622], [5.484, 7.628, 14.275], [5.646, 3.633, 19.057], [9.171, 10.473, 22.667], [0.418, 2.822, 24.672], [9.168, 3.97, 24.248], [9.101, 5.159, 20.512], [7.446, 2.503, 19.334], [3.918, 5.264, 24.622], [9.167, 2.499, 22.859], [3.913, 7.651, 19.284], [3.918, 8.072, 24.674], [7.418, 2.822, 24.677], [9.257, 10.314, 20.564], [10.002, 4.357, 16.061], [5.754, 1.221, 19.121], [9.17, 9.219, 24.25], [0.419, 8.072, 24.673], [0.419, 0.014, 24.624], [8.559, 8.525, 17.738], [2.229, 5.182, 20.477], [7.367, 6.468, 21.024], [5.699, 4.735, 16.222], [3.952, 6.45, 21.046], [8.763, 6.19, 18.904], [8.014, 8.454, 14.704], [0.418, 5.264, 24.622], [2.169, 3.969, 24.248], [7.352, 7.514, 19.173], [2.539, 6.311, 18.944], [5.629, 6.46, 19.039], [7.418, 0.012, 24.624], [3.979, 1.146, 21.011], [7.534, 9.13, 20.407], [9.17, 5.223, 22.664], [5.641, 9.022, 18.642], [2.169, 10.472, 22.667], [5.669, 5.224, 22.666], [5.669, 2.499, 22.861], [7.418, 1.146, 21.06], [5.669, 3.97, 24.249], [7.418, 6.635, 23.148], [0.413, 5.979, 21.02], [7.396, 3.919, 20.792], [0.429, 1.197, 20.974], [2.169, 2.498, 22.859], [9.071, 1.017, 18.997], [3.919, 2.823, 24.675], [3.918, 1.383, 23.15], [5.649, 5.011, 20.528], [7.419, 8.071, 24.676], [2.168, 5.223, 22.665], [2.169, 9.219, 24.249], [0.367, 9.197, 20.405], [0.616, 1.782, 17.019], [0.418, 6.634, 23.147], [5.67, 9.22, 24.25], [0.417, 1.384, 23.149], [2.168, 7.75, 22.857], [3.918, 0.013, 24.625], [3.974, 9.105, 20.727], [9.558, 3.491, 19.553], [2.142, 10.154, 20.446], [2.533, 9.027, 18.623], [7.418, 1.384, 23.15], [3.918, 6.635, 23.148], [5.714, 10.327, 20.507], [1.869, 3.535, 19.414], [8.083, 6.263, 16.302], [3.721, 3.778, 14.306], [0.763, 4.797, 13.222], [3.054, 5.604, 16.428], [6.442, 8.631, 12.771], [8.28, 4.784, 12.071], [4.395, 0.415, 17.032], [1.892, 7.129, 14.865], [3.917, 3.92, 20.812], [9.237, 8.344, 16.108], [2.157, 10.063, 16.858], [8.313, 4.533, 16.171], [5.658, 7.907, 16.281], [10.078, 9.801, 15.88], [4.922, 9.707, 14.83], [7.829, 3.377, 17.464], [5.636, 9.738, 16.795], [0.23, 1.814, 15.071], [2.272, 1.07, 19.054], [3.686, 3.001, 17.302], [7.099, 0.053, 16.53], [0.106, 7.213, 15.856], [4.054, 4.254, 16.103]]}, "structure_after_r2SCAN": {"cell_angstrom": [10.5, 10.5, 30.0], "elements": "O Si Si O O O Si O O O O Si O Si Si O Si Si O O O Si Si O O O O O O O O O Si O O O Si Si O O O Si O O O O Si O Si O Si O O O O Si O O Si Si O O Si Si O O Si O Si O O O Hf O O Hf O O Hf O O O Hf Hf Hf O O Hf O O Hf O O Hf O O O Hf O O O O O O Hf Hf O O O O O O O O O O O Hf Hf O O O O O O Hf Hf O O Hf O O Hf Hf Hf O O O O Hf O Hf Hf Hf O O O Hg O O O O Hg O Mo Hg Mo O O O O Mo Hg O O O O Mo", "tags": "110111100111101011111011101101111001010000000011000001100111110010010000122122112221122122111222111111122111211212221221112122122211222221111221111111111111111111111111", "positions_angstrom": [[1.797, 2.811, 9.65], [1.77, 7.959, 9.435], [0.545, 3.571, 8.924], [10.603, 1.594, 13.156], [10.125, 4.19, 10.171], [6.513, 5.837, 13.809], [4.521, 2.936, 12.982], [4.433, 6.752, 5.337], [5.133, 9.379, 5.833], [4.67, 1.38, 13.33], [4.866, 5.482, 9.58], [8.634, 4.846, 10.43], [8.635, 10.286, 12.947], [8.955, 9.348, 6.973], [4.065, 0.015, 14.026], [5.259, 4.156, 5.393], [9.952, 8.516, 11.157], [8.134, 8.723, 13.131], [9.246, 7.746, 12.377], [4.594, 2.056, 9.706], [8.731, 6.341, 9.799], [8.358, 6.497, 8.227], [3.551, 9.931, 11.151], [5.941, 3.582, 12.49], [3.422, 3.148, 11.783], [4.256, 7.725, 7.774], [0.432, 7.632, 10.263], [7.994, 3.605, 14.196], [6.817, 6.023, 8.15], [2.794, 0.261, 14.965], [8.726, 9.185, 10.311], [3.779, 6.977, 13.766], [5.596, 0.746, 9.5], [9.848, 2.943, 7.949], [9.446, 10.3, 8.187], [3.628, 9.63, 12.71], [4.066, 5.213, 5.771], [3.118, 2.256, 10.453], [5.896, 3.523, 7.803], [5.955, 1.586, 5.877], [10.474, 4.151, 5.66], [6.244, 3.152, 6.257], [1.408, 8.662, 8.01], [2.59, 8.597, 5.77], [10.284, 9.016, 6.048], [8.441, 7.936, 7.547], [7.087, 4.512, 13.174], [9.529, 1.124, 10.706], [6.064, 0.06, 6.491], [7.864, 3.404, 6.07], [1.165, 8.214, 6.477], [2.559, 4.74, 5.323], [1.379, 4.453, 7.826], [7.228, 0.859, 9.612], [2.683, 0.777, 10.892], [1.242, 4.994, 6.274], [0.971, 6.608, 6.306], [2.456, 6.509, 9.267], [9.908, 0.495, 12.195], [8.704, 0.173, 9.642], [5.036, 10.12, 10.509], [7.31, 4.129, 9.83], [9.262, 3.897, 6.735], [3.867, 6.323, 8.564], [2.782, 8.804, 10.313], [5.434, 0.229, 7.991], [4.122, 8.143, 6.176], [0.355, 9.721, 11.806], [6.134, 4.733, 8.864], [9.126, 5.378, 7.377], [7.634, 10.082, 6.334], [3.843, 5.244, 7.37], [4.607, 2.327, 19.46], [6.386, 7.612, 22.902], [6.384, 10.335, 22.709], [1.114, 2.012, 19.078], [9.885, 7.611, 22.901], [8.137, 5.125, 24.663], [5.552, 7.596, 14.279], [6.361, 3.488, 19.046], [9.888, 10.335, 22.709], [1.135, 2.684, 24.713], [9.885, 3.832, 24.29], [9.815, 5.054, 20.549], [8.141, 2.332, 19.452], [4.634, 5.126, 24.664], [9.883, 2.361, 22.901], [4.613, 7.475, 19.292], [4.634, 7.934, 24.716], [8.135, 2.684, 24.719], [9.972, 10.167, 20.625], [10.257, 4.081, 15.338], [6.443, 1.059, 19.16], [9.887, 9.081, 24.292], [1.136, 7.934, 24.715], [1.136, -0.124, 24.666], [9.106, 8.357, 17.633], [2.942, 5.049, 20.537], [8.069, 6.33, 21.05], [6.445, 4.07, 16.13], [4.67, 6.31, 21.063], [9.513, 6.145, 18.953], [8.292, 8.223, 14.687], [1.134, 5.126, 24.664], [2.886, 3.831, 24.29], [8.046, 7.375, 19.247], [3.274, 6.114, 18.943], [6.349, 6.318, 19.045], [8.135, -0.126, 24.666], [4.683, 1.003, 21.047], [8.234, 9.019, 20.418], [9.887, 5.085, 22.706], [6.325, 8.9, 18.594], [2.886, 10.334, 22.709], [6.386, 5.086, 22.708], [6.386, 2.361, 22.903], [8.118, 1.033, 21.091], [6.386, 3.832, 24.29], [8.135, 6.497, 23.19], [1.127, 5.838, 21.045], [8.098, 3.794, 20.829], [1.12, 1.075, 21.0], [2.886, 2.36, 22.901], [9.748, 0.883, 19.058], [4.635, 2.685, 24.716], [4.635, 1.245, 23.192], [6.354, 4.876, 20.57], [8.136, 7.933, 24.718], [2.884, 5.085, 22.707], [2.886, 9.081, 24.291], [1.08, 9.076, 20.397], [1.248, 1.576, 17.125], [1.134, 6.496, 23.189], [6.386, 9.082, 24.292], [1.134, 1.246, 23.191], [2.885, 7.612, 22.899], [4.635, -0.125, 24.667], [4.695, 8.961, 20.731], [10.204, 3.384, 19.526], [2.868, 10.019, 20.495], [3.28, 8.889, 18.634], [8.134, 1.246, 23.192], [4.635, 6.497, 23.19], [6.406, 10.188, 20.565], [2.538, 3.388, 19.531], [8.439, 5.889, 16.353], [4.008, 3.659, 14.345], [-0.092, 3.829, 13.29], [4.059, 5.576, 16.386], [6.636, 8.427, 12.743], [8.327, 4.854, 12.026], [4.984, 0.396, 17.0], [2.207, 6.955, 14.951], [4.644, 3.766, 20.849], [9.633, 8.182, 15.986], [2.706, 9.957, 16.966], [8.512, 4.233, 16.004], [5.864, 7.806, 16.224], [10.556, 9.556, 15.6], [5.228, 9.656, 14.745], [8.573, 3.186, 17.369], [6.119, 9.621, 16.829], [0.692, 1.499, 15.224], [2.982, 0.944, 19.098], [4.137, 2.974, 17.355], [7.583, -0.162, 16.337], [0.367, 6.882, 15.745], [4.678, 4.024, 16.094]]}, "run_times": ["melt and quench of 2 cells with the learned potential PET-MAD, 64 runs (168 atoms): 3,523 to 6,731 s each on 4 vCPUs (AMD EPYC, Intel Xeon).", "r²SCAN relaxation, 121 runs (168 atoms): 166 to 1,417 s each on 16 vCPUs (AMD EPYC, Intel Xeon).", "HSE06 single point, 3 runs (168 atoms): 482 to 1,076 s each on 16 vCPUs (AMD EPYC, Intel Xeon)."]}